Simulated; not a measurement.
{"title": "Diffusion of Rh through Pd₂Si, by Pd vacancies", "series": ["Guests in Pd₂Si, on the Pd site", "Rh in silicides, on a metal's site"], "method": "Plane-wave PAW DFT in our DFT code, in a neutral periodic cell of the ideal crystal, of fixed size, at 0 K, with no zero-point energy or spin–orbit coupling. The learned potential PET-OMat-S 1.0 proposed starting structures, and gives none of the values. r²SCAN relaxed them with quicker settings: a 2×2×2 k-mesh, a smearing of 0.2 eV, coarser grids, larger cores for a host's late metals, and plane waves that fade out around 390 eV. r²SCAN's energies are single points at those structures, on a 6×6×5 mesh (interpolated from a coarser one) with that cutoff at 450 eV and a search for lower electronic and magnetic states, and are extrapolated from a smearing of 0.1 eV to none. PBEsol, RPBE and optB86b-vdW gave single points on the coarse mesh, with spin only where r²SCAN has moments and with those structures stretched to each one's own lattice, and take r²SCAN's correction for the mesh. As a second code, VASP repeated r²SCAN's single points on the coarse mesh, at 600 eV and with its own PAW datasets, and takes the same correction. It's left out where its run seems to have lost the guest's moment, or didn't converge.", "search": "The potential found 21 forms and tried 106 paths between them. r²SCAN then made 21 relaxations, screened the saddles that could matter by single points, and made 17 climbing-image elastic bands, from bent starts. No saddle's vibrations were calculated. The search allows one vacancy, within 5.1 Å of the guest, and at most one host atom on a wrong site, so it leaves out clusters of vacancies. This is diffusion through the perfect lattice, while in a real film grain boundaries are often much faster.", "definitions": "The migration barrier is the highest saddle of the lowest path found on which the guest can travel without end, over the defect's lowest form. The pair has to travel as a whole, so the vacancy must also get round the guest, or leave it and come back. A binding energy is positive where the two attract. The activation energies are the highest saddle over the lone guest on its site, with and without the cost of making the vacancy, and hold at low temperature while few guests are paired. But where a vacancy costs less than the binding energy, most guests on these sites are paired in equilibrium, so the one with equilibrium vacancies counts from the pair, and equals the migration barrier. Clusters aren't allowed for. A guest that prefers another sort of site has to pay that difference too. A removed host atom goes to a reservoir at either of two limits. Each is where the host meets that pure element (face-centred cubic Pd; diamond-cubic Si) or, if that comes first, where the other element's vacancies cost nothing. Each method has its own limits, which are named as in r²SCAN. These are outer bounds, which ignore antisites, the host's other compounds and any that the guest would form. A relaxation volume is by how much the defect would swell the crystal at a fixed shape (which the bulk modulus also assumes), and directions are on the conventional cell's three axes.", "known_errors": "Against measurements, the main method's activation energies with equilibrium vacancies, taken at a pure element's chemical potential or midway between the two and not at these records' narrower limits, were 51% off on average (2.25 eV, and at worst 101% too high, for Mo in MoSi₂) for 10 cases in TiC, ZrC, NbC, NiAl, MoSi₂, TiSi₂, CoSi₂ and TiN, and 9 were too high. That misses our mark for the values. The other functionals erred alike. The cell's size and the search's limits explain a part. The rest, which wasn't tested, is probably that real samples are off stoichiometry, and diffuse by clusters of defects or along boundaries. So diffusion in a real film may be many decades faster. The barrier wasn't checked apart from the other terms. In tests, a final mesh 1.6 times as dense moved 9 barriers by 0.01 eV on average (0.4% of their size, and 0.03 eV at most), and 21 vacancies' formation energies by 0.03 eV on average (1.4% of their size, and 0.13 eV at most). Cells of twice the size moved 14 barriers by 0.09 eV on average (3.0% of their size, and 0.39 eV at most), and 12 vacancies' formation energies by 0.07 eV on average (2.3% of their size, and 0.29 eV at most). VASP in our DFT code's place moved 7 barriers by 0.01 eV on average (0.3% of their size, and 0.02 eV at most), and 4 vacancies' formation energies by 0.01 eV on average (0.3% of their size, and 0.02 eV at most). The search can miss a lower path or form. Of 53 routes that a test searched again, twice as hard and with other potentials, 4 ended with a saddle or a resting form over 0.1 eV lower, and 2 with one that much higher, by up to 23% of the barrier. Binding energies are less sure in proportion. The denser mesh moved 7 of them by 0.03 eV on average (9% of their size, and 0.06 eV at most), and the larger cells moved 10 by 0.04 eV (10%, and 0.14 eV at most).", "host": {"name": "Pd₂Si", "structure": "Fe₂P type", "space_group": "P-62m (189)", "r²SCAN lattice constants, Å": [6.468, 6.468, 3.505], "r²SCAN bulk modulus, GPa": 194, "supercell": "108 sites, at least 11.2 Å from their images", "formation energy, eV per atom": {"r²SCAN": -0.69, "PBEsol": -0.76, "RPBE": -0.66, "optB86b-vdW": -0.67, "r²SCAN in VASP": -0.69}, "r²SCAN mean Bader charges, e": {"Pd": -0.38, "Si": 0.77}, "r²SCAN chemical potentials, in eV from the pure elements'": {"Pd-rich": {"Pd": 0.0, "Si": -2.08}, "Si-rich": {"Pd": -1.04, "Si": 0.0}}}, "values": {"migration barrier, eV": {"r²SCAN": 1.28, "PBEsol": 1.38, "RPBE": 1.2, "optB86b-vdW": 1.32, "r²SCAN in VASP": 1.28}, "vacancy's formation energy, eV": {"against pure Pd": {"r²SCAN": 1.57, "PBEsol": 1.71, "RPBE": 1.44, "optB86b-vdW": 1.64, "r²SCAN in VASP": 1.57}, "Pd-rich": {"r²SCAN": 1.57, "PBEsol": 1.71, "RPBE": 1.44, "optB86b-vdW": 1.64, "r²SCAN in VASP": 1.57}, "Si-rich": {"r²SCAN": 0.54, "PBEsol": 0.57, "RPBE": 0.45, "r²SCAN in VASP": 0.54}}, "activation energy with equilibrium vacancies, eV": {"Pd-rich": {"r²SCAN": 2.8, "PBEsol": 3.02, "RPBE": 2.59, "optB86b-vdW": 2.84, "r²SCAN in VASP": 2.79}, "Si-rich": {"r²SCAN": 1.76, "PBEsol": 1.87, "RPBE": 1.6, "optB86b-vdW": 1.83, "r²SCAN in VASP": 1.76}}, "binding energy of the lowest pair, eV": {"r²SCAN": 0.06, "PBEsol": 0.08, "RPBE": 0.05, "optB86b-vdW": 0.11, "r²SCAN in VASP": 0.06}, "activation energy at a fixed concentration of vacancies, eV": {"r²SCAN": 1.22, "PBEsol": 1.31, "RPBE": 1.15, "optB86b-vdW": 1.21, "r²SCAN in VASP": 1.22}, "the path's highest hop that moves the guest": {"in which": "the guest moves 2.66 Å", "its top over the lowest pair, eV": {"r²SCAN": 1.28, "PBEsol": 1.42, "RPBE": 1.2, "optB86b-vdW": 1.32, "r²SCAN in VASP": 1.28}}, "directions": "That barrier is for travel along [0 0 1] or any equivalent. A vacancy that goes further than 5.1 Å from the guest wasn't tried, and might open more directions at that barrier.", "migration barrier in all three dimensions (an upper bound), eV": {"r²SCAN": 1.44, "PBEsol": 1.74, "RPBE": 1.33, "optB86b-vdW": 1.56, "r²SCAN in VASP": 1.44}}, "rates": {"about": "Each is log₁₀ of a rate in s⁻¹, as ν exp(−E/kT) with that functional's energy. ν is 2.9 THz, the frequency in a sine-shaped well of the limiting hop's r²SCAN height, length and mass. That leaves out the entropy and the number of equivalent hops, which can add two or more decades, and an error of 0.1 eV is 0.75 decades at 400 °C.", "one pair's passages over the highest saddle": {"100 °C": {"r²SCAN": -4.8, "PBEsol": -6.2, "RPBE": -3.7, "optB86b-vdW": -5.4}, "400 °C": {"r²SCAN": 2.9, "PBEsol": 2.1, "RPBE": 3.5, "optB86b-vdW": 2.6}, "800 °C": {"r²SCAN": 6.5, "PBEsol": 6.0, "RPBE": 6.8, "optB86b-vdW": 6.2}}}, "the lowest form, in r²SCAN": {"form": "The guest is on a site of Pd, 0.07 Å from its centre. Empty site: Pd (2.9 Å from the guest).", "guest's nearest atoms' distances, Å": {"Si": [2.33, 2.36, 2.36, 2.38], "Pd": [2.86, 2.86, 2.87, 2.87, 2.87, 2.87, 2.98]}, "guest's Bader charge, e": -0.89, "guest's Bader volume, Å³": 17.0, "guest's moment, μB": 0.0, "relaxation volume, Å³": -7.1, "atoms around the guest (x y z from it, Å)": "Si -1.50 -1.78 0.00; Si 1.68 -0.04 -1.65; Si 1.68 -0.04 1.65; Si -1.49 1.85 0.00; Pd 0.61 -2.25 -1.66; Pd 0.61 -2.25 1.66; Pd 0.42 2.24 1.75; Pd 0.42 2.24 -1.75; Pd -2.26 0.04 -1.78; Pd -2.26 0.04 1.78; Pd 2.57 1.52 0.00; Pd -0.03 0.01 -3.46; Pd -0.03 0.01 3.46"}, "the highest saddle, in r²SCAN": {"on a hop in which": "the guest moves 2.66 Å", "guest's nearest atoms' distances, Å": {"Si": [2.27, 2.38, 2.49, 2.74], "Pd": [2.81, 2.83, 2.89, 2.94]}, "guest's Bader charge, e": -0.66, "guest's Bader volume, Å³": 19.0, "guest's moment, μB": 0.0, "relaxation volume, Å³": -2.0, "atoms around the guest (x y z from it, Å)": "Si -0.38 -1.60 -1.58; Si -0.36 2.17 -0.90; Si -0.43 -1.46 1.97; Si 2.64 0.26 0.67; Pd 1.12 0.25 2.56; Pd 1.79 -2.06 0.78; Pd -1.01 0.51 -2.66; Pd 1.47 2.43 0.75; Pd -2.68 -1.15 -0.94; Pd -2.73 1.75 -0.83; Si -0.35 2.18 2.58"}, "path": {"about": "Energies here are r²SCAN's with the quicker settings, over form A, which is the lowest with the final ones. These hops can be repeated without end, and each round advances the guest by 3.51 Å along [0 0 1] on average.", "forms": {"A": {"energy, eV": 0.0, "form": "The guest is on a site of Pd, 0.07 Å from its centre. Empty site: Pd (2.9 Å from the guest)."}, "B": {"energy, eV": 0.08, "form": "The guest is on a site of Pd, 0.04 Å from its centre. Empty site: Pd (2.8 Å from the guest)."}, "C": {"energy, eV": 0.03, "form": "The guest is on a site of Pd, 0.04 Å from its centre. Empty site: Pd (2.8 Å from the guest)."}, "D": {"energy, eV": 0.25, "form": "The guest is on a site of Pd, 0.15 Å from its centre. Empty site: Pd (2.7 Å from the guest)."}, "E": {"energy, eV": 0.23, "form": "The guest is on a site of Pd, 0.06 Å from its centre. Empty site: Pd (3.5 Å from the guest)."}, "F": {"energy, eV": 0.28, "form": "The guest is on a site of Pd, 0.04 Å from its centre. Empty site: Pd (4.9 Å from the guest)."}, "G": {"energy, eV": 0.23, "form": "The guest is on a site of Pd, 0.21 Å from its centre. Empty site: Pd (2.7 Å from the guest)."}, "H": {"energy, eV": 0.31, "form": "The guest is on a site of Pd, 0.08 Å from its centre. Empty site: Pd (3.4 Å from the guest)."}}, "hops": [{"from": "A", "to": "B", "in which": "an atom of Pd moves 2.61 Å", "top, eV": 0.88}, {"from": "B", "to": "C", "in which": "an atom of Pd moves 3.31 Å", "top, eV": 0.86}, {"from": "C", "to": "D", "in which": "the guest moves 2.66 Å", "top, eV": 1.28}, {"from": "D", "to": "E", "in which": "an atom of Pd moves 2.63 Å", "top, eV": 0.98}, {"from": "E", "to": "F", "in which": "an atom of Pd moves 3.28 Å", "top, eV": 0.97}, {"from": "F", "to": "G", "in which": "an atom of Pd moves 2.56 Å", "top, eV": 0.9}, {"from": "G", "to": "H", "in which": "an atom of Pd moves 2.65 Å", "top, eV": 1.07}, {"from": "H", "to": "G", "in which": "an atom of Pd moves 2.65 Å", "top, eV": 1.07}, {"from": "G", "to": "F", "in which": "an atom of Pd moves 2.56 Å", "top, eV": 0.9}, {"from": "F", "to": "E", "in which": "an atom of Pd moves 3.28 Å", "top, eV": 0.97}, {"from": "E", "to": "D", "in which": "an atom of Pd moves 2.63 Å", "top, eV": 0.98}, {"from": "D", "to": "C", "in which": "the guest moves 2.66 Å", "top, eV": 1.28}, {"from": "C", "to": "B", "in which": "an atom of Pd moves 3.31 Å", "top, eV": 0.86}, {"from": "B", "to": "A", "in which": "an atom of Pd moves 2.61 Å", "top, eV": 0.88}]}, "run_times": ["r²SCAN relaxation of the perfect supercell, in our DFT code (108 atoms): 83 s on 16 vCPUs (AMD EPYC).", "r²SCAN single points at the full cutoff, on the fine mesh with a search for lower electronic states, and on the coarse mesh, in our DFT code, 9 runs (107 to 108 atoms): 28 to 39 s each on one H100.", "single points in PBEsol, RPBE, optB86b-vdW, in our DFT code, 4 runs (107 to 108 atoms): 11 to 34 s each on one H100.", "relaxations of a reference crystal or molecule in each functional, in our DFT code, 8 runs (1 to 9 atoms): 6 to 83 s each on 8 vCPUs (AMD EPYC, Intel Xeon).", "a search for forms and paths with the learned potential PET-OMat-S 1.0, which only proposes structures (107 atoms): 1,019 s on 8 vCPUs (AMD EPYC).", "a stretch of the search for the lowest path, which is many r²SCAN relaxations and elastic bands, in our DFT code (107 atoms): 542 s on one H100.", "a search for single sites' forms with the learned potential PET-OMat-S 1.0, which only proposes structures, 2 runs (107 to 108 atoms): 113 to 696 s each on 4 vCPUs (AMD EPYC, Intel Xeon).", "r²SCAN relaxations of one site, in our DFT code, 2 runs (107 to 108 atoms): 441 to 579 s each on 8 vCPUs (AMD EPYC 9755, Intel Xeon)."]}